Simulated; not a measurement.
{"formula": "YNbO4", "space_group": "P2/c", "property": "phonon spectrum", "method": {"name": "harmonic phonons by finite displacements in r²SCAN", "program": "The DFT code for the forces and phonopy 4.13 for the interpolation, with our own scripts for the force constants and sums", "known_error": "In our tests of r²SCAN on insulators without moments, the highest optical frequency at Γ, without any longitudinal shift, was typically 1.3% from the measured one (91 crystals) and the entropy at 298 K 1.2% (62), with nine in ten within about 6 and 4%, but one soft polar mode was 30% too low."}, "notes": ["The force constants are from frozen waves at 8 distinct wavevectors, on a superlattice that is at least 10 Å across.", "The LO–TO splitting is from Born charges and ε∞ found by perturbation theory with r²SCAN.", "The optical frequencies at Γ are without the shift of the longitudinal modes.", "The sums over the modes are given whether or not the crystal survives to each temperature, and leave out anharmonicity and thermal expansion.", "An instability between the calculated wavevectors could be missed, as could a weak one to a uniform strain.", "The Debye temperature is that of a Debye spectrum with the same mean frequency, and can lie far from the usual one, which rests on the sound waves.", "The dispersion's lines are in the reciprocal axes of the conventional cell, and run from Γ up to the wave that doubles the primitive cell. A point with * is interpolated, which is least sure for the lowest branches, and can make a real mode imaginary. At ζ = 0 the longitudinal modes have their shift for that direction.", "Wavevectors q are in the reciprocal axes of the conventional cell.", "The remaining notes are on the crystal's structure and ground state.", "In a wide-gap oxide of Ti, V, Nb, Ta, Mo or W, the gap in r²SCAN is typically 0 to 15% below the measured edge of absorption, by our tests."], "structure": {"cell": {"a": 5.106, "b": 5.43, "c": 5.313, "beta": 95.66}, "sites": [["Y", "2e", 0, 0.2408, 0.25], ["Nb", "2f", 0.5, 0.7039, 0.25], ["O", "4g", 0.2533, 0.0792, 0.5948], ["O", "4g", 0.2639, 0.4401, 0.9802]], "relaxed_in": "r²SCAN", "starting_structure": "a calculated one from the Alexandria database"}, "values": {"has_imaginary_modes": false, "highest_frequency_cm-1": 848, "optical_frequencies_at_gamma_cm-1": [138, 145, 164, 182, 182, 182, 194, 200, 206, 208, 239, 243, 276, 290, 306, 317, 329, 364, 392, 397, 411, 417, 482, 485, 535, 546, 596, 645, 659, 661, 692, 779, 805], "highest_longitudinal_frequency_at_gamma_cm-1": 842, "frequencies_at_zone_boundary_cm-1": {"q = (1/2, 0, 0)": [78, 93, 121, 122, 166, 172, 192, 199, 202, 210, 214, 227, 229, 247, 251, 259, 291, 297, 329, 332, 360, 400, 401, 422, 467, 475, 476, 511, 601, 609, 623, 628, 652, 788, 802, 848], "q = (0, 1/2, 0)": [85, 87, 113, 119, 138, 169, 178, 179, 200, 210, 212, 217, 256, 266, 279, 287, 288, 314, 316, 333, 338, 363, 426, 435, 435, 477, 488, 511, 541, 640, 657, 682, 688, 702, 811, 824], "q = (0, 0, 1/2)": [87, 87, 119, 119, 170, 170, 190, 190, 201, 201, 217, 217, 257, 257, 275, 275, 293, 293, 330, 330, 361, 361, 379, 379, 469, 469, 505, 505, 606, 606, 653, 653, 737, 737, 791, 791], "q = (1/2, 1/2, 0)": [108, 119, 130, 142, 150, 171, 179, 192, 194, 212, 221, 232, 254, 271, 275, 278, 297, 322, 324, 331, 373, 387, 405, 415, 454, 462, 483, 501, 597, 610, 628, 633, 679, 774, 782, 819], "q = (1/2, 1/2, 1/2)": [115, 115, 130, 130, 143, 143, 167, 167, 231, 231, 243, 243, 246, 246, 288, 288, 320, 320, 347, 347, 376, 376, 430, 430, 440, 440, 485, 485, 593, 593, 646, 646, 704, 704, 798, 798], "q = (1/2, 0, 1/2)": [119, 119, 134, 134, 160, 160, 170, 170, 215, 215, 236, 236, 252, 252, 286, 286, 309, 309, 341, 341, 358, 358, 388, 388, 466, 466, 502, 502, 590, 590, 626, 626, 736, 736, 801, 801], "q = (0, 1/2, 1/2)": [131, 131, 137, 137, 169, 169, 179, 179, 205, 205, 227, 227, 235, 235, 300, 300, 326, 326, 334, 334, 365, 365, 420, 420, 436, 436, 484, 484, 568, 568, 645, 645, 725, 725, 812, 812]}, "dispersion_cm-1": {"(ζ, 0, 0)": {"ζ = 0": [0, 0, 0, 138, 145, 164, 182, 182, 182, 195, 200, 208, 239, 243, 247, 290, 306, 317, 329, 364, 364, 392, 397, 412, 417, 482, 485, 535, 566, 596, 645, 661, 692, 779, 805, 839], "ζ = 1/4*": [50, 51, 120, 136, 149, 161, 172, 188, 193, 200, 207, 211, 239, 248, 252, 285, 298, 313, 318, 345, 365, 396, 400, 417, 436, 478, 485, 525, 582, 605, 623, 649, 674, 793, 796, 844], "ζ = 1/2": [78, 93, 121, 122, 166, 172, 192, 199, 202, 210, 214, 227, 229, 247, 251, 259, 291, 297, 329, 332, 360, 400, 401, 422, 467, 475, 476, 511, 601, 609, 623, 628, 652, 788, 802, 848]}, "(0, ζ, 0)": {"ζ = 0": [0, 0, 0, 138, 145, 164, 182, 182, 186, 194, 200, 206, 208, 243, 272, 276, 290, 306, 318, 329, 364, 397, 411, 417, 467, 482, 485, 543, 546, 645, 659, 661, 692, 716, 805, 827], "ζ = 1/4*": [50, 53, 91, 133, 148, 150, 179, 185, 190, 202, 206, 213, 244, 255, 273, 287, 289, 293, 318, 327, 361, 383, 401, 431, 455, 481, 496, 520, 544, 642, 658, 671, 690, 709, 808, 826], "ζ = 1/2": [85, 87, 113, 119, 138, 169, 178, 179, 200, 210, 212, 217, 256, 266, 279, 287, 288, 314, 316, 333, 338, 363, 426, 435, 435, 477, 488, 511, 541, 640, 657, 682, 688, 702, 811, 824]}, "(0, 0, ζ)": {"ζ = 0": [0, 0, 0, 138, 145, 164, 182, 182, 191, 200, 200, 207, 208, 239, 243, 281, 306, 316, 317, 329, 364, 392, 397, 417, 471, 482, 485, 535, 596, 624, 645, 661, 692, 766, 779, 805], "ζ = 1/4*": [52, 55, 112, 134, 145, 160, 177, 185, 195, 199, 214, 220, 224, 249, 265, 283, 299, 307, 316, 328, 369, 373, 386, 404, 464, 485, 495, 517, 599, 617, 648, 659, 708, 759, 783, 800], "ζ = 1/2": [87, 87, 119, 119, 170, 170, 190, 190, 201, 201, 217, 217, 257, 257, 275, 275, 293, 293, 330, 330, 361, 361, 379, 379, 469, 469, 505, 505, 606, 606, 653, 653, 737, 737, 791, 791]}}, "density_of_states": {"bin_width_cm-1": 50, "percent_of_modes": [0, 3, 10, 11, 12, 10, 9, 7, 6, 8, 2, 3, 6, 4, 2, 3, 4]}, "mean_frequency_cm-1": 370, "mean_frequency_by_element_cm-1": {"Y": 186, "Nb": 263, "O": 443}, "debye_temperature_of_the_mean_frequency_K": 710, "widest_gap_cm-1": 0, "zero_point_energy_meV_per_atom": 68.8, "vibrational_free_energy_meV_per_atom": {"50 K": 69, "100 K": 68, "200 K": 60, "298 K": 44, "600 K": -38, "1000 K": -202}, "vibrational_entropy_J_per_K_mol_atoms": {"50 K": 0.8, "100 K": 3.9, "200 K": 11.5, "298 K": 18.3, "600 K": 33.1, "1000 K": 45.2}, "isochoric_heat_capacity_J_per_K_mol_atoms": {"50 K": 2.1, "100 K": 7.3, "200 K": 14.9, "298 K": 18.8, "600 K": 23.0, "1000 K": 24.2}, "isochoric_specific_heat_at_298_K_J_per_g_K": 0.46, "mean_on_site_force_constant_N_per_m": {"Y": 213, "Nb": 560, "O": 220}, "rms_displacement_along_one_axis_at_298_K_Å": {"Y": 0.063, "Nb": 0.059, "O": 0.078}, "rms_displacement_along_one_axis_at_0_K_Å": {"Y": 0.034, "Nb": 0.032, "O": 0.055}, "rms_displacement_by_axis_at_298_K_Å": {"Y": {"a": 0.063, "b": 0.065, "c": 0.063}, "Nb": {"a": 0.058, "b": 0.062, "c": 0.055}, "O": {"a": 0.076, "b": 0.078, "c": 0.079}}}, "measured": ["Measured on YNbO4 (M fergusonite (monoclinic), C2/c): highest zone-centre phonon 815 cm⁻¹ (powder, Raman-active modes only, Raman spectroscopy).", "Measured on YNbO4 (M fergusonite (monoclinic), C2/c): highest zone-centre phonon 832 cm⁻¹ (Raman-active modes only, Raman spectroscopy)."], "ground_state": {"method": "r²SCAN", "program": "dft", "energy_above_hull_meV_per_atom": 0, "magnetic_order": "none"}, "notes_on_the_results": {"notes": ["The zone's boundary is listed only where a wave doubles the cell. The softest mode there has 48% of its kinetic energy on Y, 37% on O and 15% on Nb, and moves the atoms mostly along c.", "The spectrum has no gap wider than 6 cm⁻¹."]}, "run_times": {"this_property": ["r²SCAN single point, 21 runs (12 atoms, 96 k-points): 12 to 18 s each on 4 vCPUs (AMD EPYC), summing to 5.2 min.", "r²SCAN single point, 64 runs (24 atoms, 48 k-points): 7 to 14 s each on 16 vCPUs (AMD EPYC), summing to 12 min.", "r²SCAN DFPT permittivity and Born charges with their ground state (12 atoms, 72 k-points, further k-points of its own for the field's response): 7 s on 16 vCPUs (AMD EPYC).", "phonopy, phonon spectrum and thermal properties from given force constants (12 atoms): 8 s on 4 vCPUs (Intel Xeon).", "phonopy, phonon density of states from given force constants (12 atoms): 4 s on 4 vCPUs (Intel Xeon).", "phonopy, phonon dispersion from given force constants (12 atoms): 1 s on 4 vCPUs (Intel Xeon).", "Together these used 3.7 vCPU-hours."]}}